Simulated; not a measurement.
{"formula": "Ta2O5", "space_group": "Cm", "property": "point defect", "of": {"defect": "interstitial Ta"}, "method": {"name": "HSE06 supercell at one k-point, with the atoms held where r²SCAN left them after a search in PBEsol, and corrected for its size", "program": "VASP 6.6.1, with our DFT code for the band gap and the permittivities, and pydefect 0.10.1 for the correction"}, "notes": ["Charges from +5 to +1 were calculated, in a supercell of 84 atoms whose images lie 10.0 Å apart. There, at one mean-value k-point, away from Γ, VASP relaxed 16 defect structures with PBEsol, and then, with r²SCAN, the best at each charge that the defect held. A relaxation stops, often at its first step in the second functional, once it is predicted to gain under 4 meV more in the first or 8 meV in the second, and that gain is counted. One that runs out of steps may have up to 50 meV left. The size correction (after Kumagai and Oba) uses a static permittivity of 22 to 33 by axis.", "Each charge's spin was chosen at a k-point that splits degenerate levels, and in PBEsol unless another came close there, so a higher one may be the true one. Only its likeliest places were calculated, so a lower one may have been missed. Only the nearest neighbours are listed, so longer bonds may be left out.", "The remaining notes are on the crystal's structure and ground state.", "In a wide-gap oxide of Ti, V, Nb, Ta, Mo or W, the gap in r²SCAN is typically 0 to 15% below the measured edge of absorption, by our tests."], "caution": "Some of these results are doubtful; see the notes after them.", "structure": {"cell": {"a": 12.646, "b": 6.989, "c": 7.149, "beta": 121.84}, "sites": [["Ta", "2a", 0, 0, 0], ["Ta", "2a", 0.0483, 0, 0.5536], ["Ta", "2a", 0.4796, 0, 0.4523], ["Ta", "2a", 0.5438, 0, 0.0457], ["Ta", "4b", 0.2739, 0.2641, 0.0405], ["O", "2a", 0.0739, 0, 0.3191], ["O", "2a", 0.3158, 0, 0.161], ["O", "2a", 0.5091, 0, 0.7393], ["O", "2a", 0.5946, 0, 0.3662], ["O", "2a", 0.7285, 0, 0.1449], ["O", "2a", 0.8262, 0, 0.9457], ["O", "2a", 0.9562, 0, 0.7042], ["O", "4b", 0.1249, 0.208, 0.0603], ["O", "4b", 0.165, 0.1949, 0.737], ["O", "4b", 0.4238, 0.2005, 0.9943], ["O", "4b", 0.4255, 0.269, 0.3751]], "relaxed_in": "r²SCAN", "starting_structure": "a calculated one from the Materials Project"}, "values": {"host_band_gap_eV": 4.64, "stable_charges": null, "transition_levels": [{"charges": "+5/+4", "above_valence_band_eV": 3.65, "below_conduction_band_eV": 0.99}, {"charges": "+4/+3", "above_valence_band_eV": 3.67, "below_conduction_band_eV": 0.97}, {"charges": "+3/+1", "above_valence_band_eV": 4.11, "below_conduction_band_eV": 0.53}, {"charges": "+1/0", "above_valence_band_eV": null, "below_conduction_band_eV": null}]}, "ground_state": {"method": "r²SCAN", "program": "our DFT code", "energy_above_hull_meV_per_atom": 56, "magnetic_order": "none"}, "notes_on_the_results": {"notes": ["VASP then ran HSE06 on five of the defect's structures and on the perfect cell, with the atoms held. Those are the states that were stable in r²SCAN or might become so, with any other spin that lay lowest in PBEsol but that neither of the two could hold, and the hybrid hasn't tested any other charge. The valence-band top is the perfect cell's highest level, moved by r²SCAN's step from its k-point to the true top, and the gap of 4.6 eV is HSE06's by our DFT code. These values leave out spin–orbit coupling, which narrows the ground state's gap by 0.04 eV.", "The study in r²SCAN has these doubts. No charge more negative than +1 was calculated. The defect may rearrange again to take more carriers, so which of those are stable isn't known. The hybrid ran only on its structures, so a level beside a charge of 0 isn't settled here either.", "As the Fermi level rises through the gap, the defect's charge seems to go from +5 to +4, then +3, then +1, then 0. (+5/+4) lies 3.65 eV above the valence-band top and 0.99 eV below the conduction-band bottom. (+4/+3) lies 3.67 eV above the valence-band top and 0.97 eV below the conduction-band bottom. (+3/+1) lies 4.11 eV above the valence-band top and 0.53 eV below the conduction-band bottom. It takes more than one electron at once (negative U), and there the charge +2 lies 0.32 eV higher. (+1/0) isn't settled: at a charge of 0, its electron might trap itself in so polar a crystal, and no distortion that would trap it was calculated. It isn't known whether the defect can turn negative.", "Counting from the valence-band top, the study from r²SCAN's energies, in the same gap, has (+5/+3) at 3.64 eV; (+3/+1) at 4.09 eV; (+1/0) not settled. Not all of that study's levels are settled.", "At a charge of +3, it has 6 O at 2.02 to 2.15 Å. At a charge of +4, with one unpaired electron and 69% of the atoms' spin on one Ta, it has 6 O at 2.03 to 2.10 Å. At a charge of +1, it has 5 O at 1.99 to 2.23 Å. At a charge of +5, it has 6 O at 1.96 to 2.04 Å, and 2 O atoms have moved 0.7 to 0.8 Å towards it.", "Where Ta has a partly filled d or f shell, its levels are less sure, since its structures and spins come from semilocal functionals, and a hybrid too can misplace such a shell. At a charge of +5 the correction for the cell's size is 2.0 eV. It takes the charge as a point, and hasn't been tested here at so high a charge, so what rests on that state is less sure than usual.", "The charge +4 is stable by only 0.01 eV, which is within this method's error, so it may not be stable at all. In such a compound of Ta, HSE06's gap may be too wide as well as too narrow, and the levels' depths err with it.", "The remaining notes are on the crystal's structure and ground state.", "The crystal lies 56 meV per atom above another structure of this formula, one built by analogy with a form of Nb₂O₅, in space group C2/c.", "Another structure of this formula, one from the Materials Project in space group C2/m, lies 42 meV per atom below the crystal."], "on_the_method": {"known_error": "This sort of defect wasn't checked systematically, but donors' levels deeper than 0.1 eV were 0.3 eV from measured ones on average, and anion vacancies' 0.5 eV."}}, "run_times": {"this_property": ["Our DFT code, r²SCAN single point (21 atoms, 48 k-points): 16 s on 4 vCPUs (AMD EPYC).", "Our DFT code, HSE06 single point with band energies (21 atoms, 3×3×3 k-mesh, bands at 6 k-points): 1.9 min on 16 vCPUs (AMD EPYC).", "Our DFT code, r²SCAN single point with band energies (21 atoms, 75 k-points, bands at 4 k-points): 26 s on 4 vCPUs (AMD EPYC).", "Our DFT code, r²SCAN DFPT Γ-point phonons, permittivity and Born charges with their ground state (21 atoms, 48 k-points, further k-points of its own for the field's response): 69 s on 16 vCPUs (AMD EPYC).", "pydefect, finite-size charge corrections, 26 runs: 2 to 4 s each on 4 vCPUs, summing to 58 s.", "Its runs, timed or not, include those on the perfect crystal, and the semilocal search for the defect's structures."]}}